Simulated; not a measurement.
{"formula": "Ba2Cu2Al", "space_group": "Immm", "property": "orbital make-up of the electronic states", "method": {"name": "r²SCAN, with Löwdin's projections of the states", "program": "our DFT code", "known_error": "In our tests on 61 crystals, our DFT code and VASP agreed within 0.05 eV on a centre and 1 point on a share nine times in ten, but another choice of orbitals often changes a share by 10 to 60% of itself, and typically moves a centre by 0.1 eV, or by 0.3 for an early metal's d and 0.7 for a metal's p."}, "notes": ["Our DFT code projects the states on free atoms' orbitals, made orthogonal by Löwdin's method, and our own script averages over energy, so counts and shares are approximate.", "A shell's centre is the mean energy of the middle 80% of its filled states, over all its element's atoms, and its marks are the means around their 10% and 90% points. Its count includes its share of the bonds, so a formally empty shell has one too.", "Energies are from the Fermi level, and states are counted down to −12 eV, or −17 for Ba 5p and Al 3p. A shell may have gaps between its marks, so its centre is a mean and needn't be a level. Weight in a distant band can pull a mark far out, and the centre too.", "Densities of states are of both spins, and are converged to about 5%, except beside narrow peaks and in dips. Those at the Fermi level are averaged over about 0.1 eV, so beside a steep edge they take in its tail.", "The rest of the states lies in shells that aren't named, such as most elements' outer s, or in no orbital, as between the atoms. Most metals' empty p shells aren't projected on, so their neighbours' counts and shares take in part of that weight.", "The empty d shell of Ba is projected on for the shares, and not for the counts.", "The d shell of Ba is wide enough to take in part of the neighbours' states, so its weight at the Fermi level can be too high.", "These states are calculated without spin–orbit coupling, which would split Ba 5p."], "caution": "The crystal's structure or ground state is in some doubt; see the notes after the results.", "values": {"filled_shells": {"Ba 5p": {"electrons_per_atom": 6.0, "centre_eV": -14.19, "lower_mark_eV": -14.6, "upper_mark_eV": -13.8}, "Cu 3d": {"electrons_per_atom": 9.8, "centre_eV": -3.01, "lower_mark_eV": -3.6, "upper_mark_eV": -2.5}, "Al 3p": {"electrons_per_atom": 3.2, "centre_eV": -1.92, "lower_mark_eV": -5.0, "upper_mark_eV": -0.3}}, "states_at_the_fermi_level_per_eV_per_atom": 0.79, "mean_states_per_eV_per_atom_in_ranges_from_the_fermi_level": {"−1.5 to 0 eV": 0.54, "−0.3 to 0 eV": 0.62, "0 to 0.3 eV": 0.82, "0 to 1.5 eV": 0.78}, "shares_at_the_fermi_level_percent": {"Ba 5d": 47, "Al 3p": 28, "Cu 3d": 5, "the rest": 20}, "states_at_the_fermi_level_per_eV_per_atom_of_its_element": {"Ba 5d": 0.92, "Cu 3d": 0.11, "Al 3p": 1.09}}, "structure": {"cell": {"a": 4.402, "b": 6.38, "c": 10.075}, "sites": [["Ba", "4i", 0, 0, 0.3192], ["Cu", "4g", 0, 0.1901, 0], ["Al", "2b", 0, 0.5, 0.5]], "relaxed_in": "r²SCAN", "starting_structure": "a calculated one from the Alexandria database"}, "ground_state": {"method": "r²SCAN", "program": "our DFT code", "energy_above_hull_meV_per_atom": 66, "magnetic_order": "none"}, "notes_on_the_results": {"notes": ["Within 1.5 eV of the Fermi level the density of states, per eV and atom and averaged over about 0.1 eV, is highest (0.93) at +1.35 eV. Within 1.5 eV of the Fermi level it is lowest (0.35) at −0.50 eV.", "The remaining notes are on the crystal's structure and ground state.", "Another structure of this formula, one from Alexandria in space group R-3m, lies 61 meV per atom below the crystal."]}, "run_times": {"this_property": ["Our DFT code, r²SCAN single point with density of states, 2 runs (5 atoms, 9×9×9 k-mesh, 16×16×16 k-mesh for the density of states): 35 to 36 s each on 16 vCPUs (Intel Xeon).", "Of these, the runs added for the analysis of the shells (methods run: r²SCAN) used 9.6 vCPU-minutes.", "Of these, the runs added for the analysis of the Fermi level (methods run: r²SCAN) used 9.3 vCPU-minutes.", "A calculation may also rest on runs that weren't added for it."]}}